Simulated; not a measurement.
{"formula": "Mn2IrS4", "space_group": "P4_122", "property": "Mössbauer parameters", "of": {"nucleus": "193Ir"}, "method": {"name": "r²SCAN", "program": "dft", "known_error": "These runs use the DFT code's usual PAW data, as the ground state did."}, "notes": ["The hyperfine field rests on the calculated magnetic order, leaves out its orbital and dipolar parts, which can be as large, and isn't given as a value. It has hardly been tested at this nucleus, and may be several times off.", "Spin–orbit coupling is left out, which can move the gradients at and beside Ir. In our tests it moved some heavy elements' by next to nothing, and Bi's in Bi₂Se₃ by over half.", "The gradients are those of the magnetic state, whose order, uneven filling of the orbitals or slight distortion can give a site a gradient or an asymmetry that the structure's symmetry forbids.", "The remaining notes are on the crystal's structure and ground state.", "r²SCAN can choose the wrong magnetic order, or give one to a crystal that really has none."], "caution": "The crystal's structure or ground state is in some doubt; see the notes after the results.", "structure": {"cell": {"a": 7.18, "c": 9.991}, "sites": [["Mn", "4a", 0, 0.2452, 0], ["Mn", "4c", 0.2583, 0.2583, 0.375], ["Ir", "4b", 0.5, 0.2465, 0], ["S", "8d", 0.0168, 0.2587, 0.7582], ["S", "8d", 0.2589, 0.4725, 0.9867]], "relaxed_in": "r²SCAN", "starting_structure": "a calculated one from the Alexandria database"}, "values": {"sites": {"Ir": {"isomer_shift_mm_per_s": -0.88, "quadrupole_splitting_mm_per_s": -0.97, "Vzz_1e21_V_per_m2": -6.11, "asymmetry": 0.39, "Vzz_axis": "at 34° to its shortest bond (to S)", "contact_hyperfine_field_T": null}}}, "ground_state": {"method": "r²SCAN", "program": "dft", "energy_above_hull_meV_per_atom": 55, "magnetic_order": "antiferromagnetic", "kind_of_order_is_decided_in_this_method": false}, "notes_on_the_results": {"notes": ["The parameters are for atoms at rest. Velocities are for the γ ray of 73 keV. The splitting has the sign of eQVzz, for the ground level's tabulated quadrupole moment Q of +751 mb (Stone, IAEA, INDC(NDS)-0833, 2021).", "At Ir the calculation gives a contact hyperfine field of size 15.2 T.", "By Löwdin's projections in the DFT code, Ir's d orbitals hold 7.82 electrons, and dxy + dx²−y² − (dxz + dyz)/2 − dz² is +0.01, with z along the axis of Vzz. These counts move charge from anions to cations, so they compare only between sites with like neighbours, and to about 0.03 electron. A positive imbalance makes Vzz more positive, but uneven p orbitals, which aren't counted, often outweigh it.", "The isomer shift is against Ir metal, from the density at the nucleus by a straight line that is fitted to the measured shifts of 7 sites. So few sites make the known error itself unsure, and five of them are complex ions, which we calculated in salts of our own choice.", "The remaining notes are on the crystal's structure and ground state.", "The magnetic order is undecided, since the lowest states are too close to rank with confidence.", "In its magnetic order, a distortion shifts atoms by up to 0.09 Å, which is averaged out in the structure that is given.", "The ground state's band edges weren't searched for again with spin–orbit coupling, so its gap with that may be too wide.", "Calculated moments can open a gap as narrow as this crystal's in one that is really a metal, as r²SCAN's do in TaSe₂, though a real gap may also be wider."]}, "run_times": {"this_property": ["r²SCAN single point with electric field gradients (56 atoms, 96 k-points, spin-polarised): 4.3 min on 16 vCPUs (Intel Xeon).", "r²SCAN single point (56 atoms, 96 k-points, spin-polarised): 7.7 min on 16 vCPUs (AMD EPYC).", "Together these used 3.2 vCPU-hours."]}}